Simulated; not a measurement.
{"formula": "YbPu(BO3)2", "space_group": "R-3", "property": "magnetic ground state among collinear orders", "method": {"name": "r²SCAN", "program": "dft", "known_error": "On compounds of Ce, Yb and the actinides in our tests, it told rightly whether a magnet has a net moment or is an antiferromagnet in 29 of 41, and gave moments to 30 of 43 that have no magnetic order."}, "notes": ["The moments are spins alone, and a site's is that within a sphere whose radius is about 0.4 of its atom's shortest bond.", "The values with spin–orbit coupling rest on a further run, with no atom moved and the spins started along c. All the others leave it out. A small change in an actinide's spin doesn't show that the coupling matters little.", "The polarisation is averaged over about 0.1 eV.", "r²SCAN binds trivalent Yb too weakly, by about 0.6 eV for each Yb atom beyond its usual error, and divalent YbCl₂ by 0.4, in our tests against measurement. It also puts Yb's filled 4f levels too high, which narrows the gap of a compound of divalent Yb or closes it.", "A partly filled 5f shell has several states in r²SCAN, and a calculation can end in one that is up to 0.1 eV per atom above the lowest, with another gap and another ranking of the magnetic orders.", "The moments on plutonium are the spins alone, without the orbital moment, which opposes the spin and is usually as large or larger. The real moments on plutonium, and their order, may be quite different, or they may vanish. With five 5f electrons plutonium's real moment is about 1 μB at most, and with six it is zero, so a larger spin here doesn't mean a larger real moment.", "r²SCAN can give a metal moments that are too large, or that the real one lacks, and can choose the wrong order."], "caution": "Some of these results are doubtful; see the notes after them.", "structure": {"cell": {"a": 4.991, "c": 17.094}, "sites": [["Yb", "3a", 0, 0, 0], ["Pu", "3b", 0, 0, 0.5], ["B", "6c", 0, 0, 0.2527], ["O", "18f", -0.0017, 0.2752, 0.2521]], "relaxed_in": "r²SCAN", "starting_structure": "a calculated one from the Alexandria database"}, "values": {"magnetic_order": "ferrimagnetic", "kind_of_order_is_decided_in_this_method": true, "net_moment_μB_per_formula_unit": 4.0, "magnetisation_T": 0.38, "site_moments_μB": {"Yb": -0.64, "Pu": 4.18}, "spin_polarisation_at_fermi_level_percent": 100, "whole_band_gap_of_the_insulating_spin_eV": 3.6, "with_spin_orbit": {"sizes_of_spin_moments_μB": {"Yb": 0.47, "Pu": 4.01}, "net_spin_moment_μB_per_formula_unit": 4.0}, "without_it_on_the_same_k_points": {"sizes_of_spin_moments_μB": {"Yb": 0.64, "Pu": 4.18}, "net_spin_moment_μB_per_formula_unit": 4.0}, "list_of_orders": [{"order": "the ground state's order (spins opposed in none of the Pu–Pu pairs at 4.98 Å, none at 6.41 Å and all of the Pu–Yb pairs at 4.06 Å)", "energy_meV_per_magnetic_atom": 0}, {"order": "spins opposed in 2/3 of the Pu–Pu pairs at 4.98 Å, 2/3 at 6.41 Å and 2/3 of the Pu–Yb pairs at 4.06 Å", "energy_meV_per_magnetic_atom": 4.3}, {"order": "spins opposed in 2/3 of the Pu–Pu pairs at 4.98 Å, 1/3 at 6.41 Å and 2/3 of the Pu–Yb pairs at 4.06 Å", "energy_meV_per_magnetic_atom": 7.1}]}, "ground_state": {"method": "r²SCAN", "program": "dft", "energy_above_hull_meV_per_atom": 6}, "notes_on_the_results": {"notes": ["By their coarse meshes of k-points, the list's energies can be several meV off.", "Spins are opposed in all of the Pu–Yb pairs at 4.05 Å and in none of the Pu–Pu pairs at 4.99 Å.", "This is the lowest state found from 11 collinear starts. The list's distances and energies, per Yb or Pu atom, are from rougher runs with fewer k-points, on the structure relaxed from parallel spins. Some spins of a parallel start turned over by themselves, so there is no relaxed parallel state to compare with. The list leaves out further states, from +7.2 up.", "It is a half-metal, with its gap in the minority spin. r²SCAN puts the filled 5f levels of plutonium too high and the empty ones too low, which can close a gap, and then makes its magnetic order and spin polarisation unreliable. Such salts are usually insulators, so the real crystal may well have a gap.", "Spin–orbit coupling takes the ground state's density of states at the Fermi level from 0.85 to 1.03 per eV per atom. So large a change may come from a sharp peak, and is then unreliable."]}}